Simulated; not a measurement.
{"formula": "YScO2(O2)", "space_group": "Cm", "property": "point defect", "of": {"defect": "F on O's site", "site": ["O", "2a", 0.5855, 0, 0.7637]}, "method": {"name": "r²SCAN supercell at one k-point, searched from several starting structures in PBEsol, corrected for its size, and set against HSE06's band edges", "program": "VASP 6.6.1, with our DFT code for the band edges and the permittivity, and pydefect 0.10.1 for the correction"}, "notes": ["The remaining notes are on the crystal's structure and ground state.", "The gap in r²SCAN is typically 20 to 30% too narrow, by our tests."], "caution": "Some of these results are doubtful; see the notes after them.", "values": {"host_band_gap_eV": 5.45, "stable_charges": [1, 0, -1], "transition_levels": [{"charges": "+1/0", "above_valence_band_eV": 1.83, "below_conduction_band_eV": 3.62}, {"charges": "0/-1", "above_valence_band_eV": 1.98, "below_conduction_band_eV": 3.47}], "formation_energy_with_fermi_level_at_valence_band_top_eV": {"+1": -0.46, "0": 1.37, "-1": 3.35}, "formation_energy_with_fermi_level_in_mid_gap_eV": 0.63, "growth_for_these_energies": {"chemical_potentials_from_elements_at_0_K_eV": {"F": -2.93, "O": 0.0}, "in_equilibrium_with": ["the phases into which the crystal would decompose, in its place", "solid Sc₂O₃ from the Materials Project", "solid Y₃ScO₆ (structure by analogy)", "solid YOF from the Materials Project"]}, "unpaired_electrons": {"+1": 0, "0": 1, "-1": 0}, "capture_of_a_carrier": {"charge_before": 0, "captures": "electron", "zero_phonon_line_eV": 3.47, "relaxation_energy_eV": 1.42, "mean_phonon_energy_meV": 57, "huang_rhys_factor": 24.8, "classical_barrier_to_nonradiative_capture_eV": 0.74, "emission_peak_if_radiative_eV": 2.05, "emission_width_at_300_K_eV": 0.75}}, "structure": {"cell": {"a": 6.687, "b": 3.558, "c": 5.945, "beta": 96.06}, "sites": [["Y", "2a", 0, 0, 0], ["Sc", "2a", 0.3608, 0, 0.4551], ["O", "2a", 0.038, 0, 0.3874], ["O", "2a", 0.3278, 0, 0.0969], ["O", "2a", 0.5855, 0, 0.7637], ["O", "2a", 0.7762, 0, 0.6639]], "relaxed_in": "r²SCAN", "starting_structure": "a calculated one from the Alexandria database"}, "ground_state": {"method": "r²SCAN", "program": "our DFT code", "energy_above_hull_meV_per_atom": 76, "magnetic_order": "none"}, "notes_on_the_results": {"notes": ["Charges from +1 to −1 were calculated, in a supercell of 78 atoms whose images lie 9.8 Å apart. There, at one mean-value k-point, away from Γ, VASP relaxed 13 defect structures with PBEsol, and then, with r²SCAN, the best at each charge that the defect held. A relaxation stops, often at its first step in the second functional, once it is predicted to gain under 4 meV more in the first or 8 meV in the second, and that gain is counted. One that runs out of steps may have up to 50 meV left. The size correction (after Kumagai and Oba) uses a static permittivity of 11.9 to 13.9 by axis. Of three sites it is on the one that is lowest at a charge of +1, by 0.22 and 1.55 eV in PBEsol. Its other charges were started only there, and on another site its levels may differ. Of the four sites that O has, only three were calculated.", "Aligned by the mean electrostatic potential, HSE06's valence-band top lies 0.82 eV below r²SCAN's, and its conduction-band bottom 0.52 eV above r²SCAN's, whose gap is 4.11 eV with the supercell's settings. Unless it is said below, a deep level stays put while those edges move, so its depth changes by that edge's shift.", "At a charge of +1, it has 3 Y at 2.34 to 2.76 Å, 1 Sc at 2.41 Å and 6 O at 2.51 to 2.85 Å, where O had 6 O at 1.46 to 3.01 Å, 1 Sc at 2.25 Å and 2 Y at 2.37 Å, and one O atom has moved 1.1 Å away from the defect's site. At a charge of 0, with one unpaired electron and 85% of the atoms' spin on two O, it has 4 O at 2.21 to 2.63 Å, 1 Sc at 2.24 Å and 2 Y at 2.25 Å, where O had 4 O at 1.46 to 2.76 Å, 1 Sc at 2.25 Å and 2 Y at 2.37 Å, and lies 0.3 Å off the site. At a charge of −1, it has 1 Sc at 2.13 Å, 2 Y at 2.20 Å and 4 O at 2.28 to 2.53 Å, where O had 1 O at 1.46 Å, 1 Sc at 2.25 Å and 2 Y at 2.37 Å, and lies 0.5 Å off the site.", "By these energies the crystal can't form from O₂ at 1000 K and 1 bar (−1.10 eV for O), so, of the growths that its competing phases allow, the one that needs the least of that gas is taken, whether or not it is the best. These energies put the crystal 71 meV per atom above its competing phases of other formulas, so it is taken as level with them, which narrows the chemical potentials' range or fixes them.", "At a charge of 0 the defect can capture an electron from the conduction-band bottom, which frees 3.47 eV. The atoms then move, by 2.5 amu^½ Å in mass-weighted distance, and give 1.42 eV to phonons, so the emission peaks at 2.05 eV. Of that relaxation, 0.30 eV is the correction for the cell's size, mostly for the ions' polarisation beyond it. The motion and its forces are only those within the cell. By the forces that set off that motion, the phonons' mean energy is 57 meV, and so the Huang–Rhys factor is 25. That makes the band 0.67 eV wide at half its height in the cold, and 0.75 eV at 300 K. The two states' parabolas cross 0.74 eV up, which is the classical barrier to capture without light. Any error in HSE06's gap passes into these energies. Stiff modes rule the phonons' mean energy, so the Huang–Rhys factor is a lower bound. The electron is taken from its band's edge, though by this method it first traps itself in this crystal, by 2.49 eV, which would lower the zero-phonon line by as much. In our tests in GaN, this method's emission peaks were 0.15 to 0.9 eV too low.", "With the Fermi level less than 0.46 eV above the valence-band top, or less than 2.10 eV below the conduction-band bottom, its energy is below zero, so it would form until it had pushed the Fermi level back. No growth is in equilibrium with so unstable a crystal. Its own atoms' chemical potentials are on average 0.07 eV higher than those that are used, and one element's may be many times that, which would shift the formation energies, but not the levels.", "The charge 0 is stable by only 0.08 eV, which is within this method's error, so it may not be stable at all. Only the nearest neighbours are listed, so longer bonds may be left out. HSE06 often makes so wide a gap too narrow, by a few tenths of an eV or, in the widest, by over 2 eV, so levels may lie further from one edge or both than is given, and one just inside the true gap may be missed. The edges' error also passes into the formation energies of charged states, and of those with a shallow or localised carrier."], "on_the_method": {"known_error": "Twenty donors' levels were 0.15 eV from measured ones on average, but the seven deeper than 0.1 eV were 0.4 off and the worst 1.4; formation energies were 0.5 eV off for Schottky and Frenkel pairs, nearly all in halides, and a like calculation of neutral oxygen vacancies was 0.8 eV off."}}, "run_times": {"this_property": ["Our DFT code, r²SCAN single point (6 atoms, 128 k-points): 7 s on 4 vCPUs (Intel Xeon 6975P-C).", "Our DFT code, HSE06 single point with band energies (6 atoms, 100 k-points, bands at 5 k-points): 29 s on 16 vCPUs (AMD EPYC).", "Our DFT code, r²SCAN single point with band energies (6 atoms, 288 k-points, bands at 4 k-points): 7 s on 4 vCPUs (AMD EPYC).", "Our DFT code, r²SCAN DFPT Γ-point phonons, permittivity and Born charges with their ground state (6 atoms, 128 k-points, further k-points of its own for the field's response): 10 s on 16 vCPUs (AMD EPYC).", "pydefect, finite-size charge corrections, 14 runs: 2 to 3 s each on 4 vCPUs (AMD EPYC), summing to 29 s.", "Its runs, timed or not, include those on the perfect crystal, and any on an element, but not those behind its hull of competing phases."]}}